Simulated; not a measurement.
{"formula": "CH3Br", "space_group": "Cmc2_1", "property": "band gap", "method": {"name": "HSE06, without phonons or spin–orbit coupling, but for the values that name the coupling", "program": "dft", "known_error": "In our tests on crystals of molecules or rare-gas atoms, HSE06's gap was 2 to 4.6 eV narrower than our G₀W₀'s and 3.8 narrower than one measured band gap, though 0.3 above one edge of absorption."}, "notes": ["HSE06's band edges were sought on its k-mesh, at points where the ground state's bands lie at or near their edges, and where its own levels pointed to a narrower gap. So a place that symmetry doesn't fix is usually taken from those bands, and is only rough.", "Coordinates of k are in the reciprocal axes of the conventional cell."], "structure": {"cell": {"a": 6.455, "b": 5.179, "c": 7.584}, "sites": [["C", "4a", 0, 0.1141, 0], ["H", "4a", 0, 0.0712, 0.4333], ["H", "8b", 0.1397, 0.1416, 0.0775], ["Br", "4a", 0, 0.3806, 0.817]], "relaxed_in": "r²SCAN+rVV10", "starting_structure": "a calculated one from the Materials Project"}, "values": {"band_gap_eV": 5.95, "gap_type": "indirect", "valence_top_at": "Γ", "conduction_bottom_at": "near k = (0, 0.34, 0)", "least_direct_gap_eV": 6.03, "least_direct_gap_at": "near k = (0.03, 0.39, 0)", "band_gap_with_spin_orbit_eV": 5.86}, "ground_state": {"method": "r²SCAN+rVV10", "program": "dft", "energy_above_hull_meV_per_atom": 44, "band_gap_eV": 4.98, "magnetic_order": "none"}, "notes_on_the_results": {"notes": ["The gap with spin–orbit coupling is HSE06's, less the 0.09 eV that the coupling takes from the gap in r²SCAN on this structure."]}, "run_times": {"this_property": ["HSE06 single point with band energies (10 atoms, 63 k-points, bands at 9 k-points): 10 s on 16 vCPUs (AMD EPYC).", "r²SCAN single point, 2 runs (10 atoms): 4 s (96 k-points) and 13 s (294 k-points) on 4 vCPUs.", "r²SCAN single point with band energies, 3 runs (10 atoms, 96 k-points): from 4 s (bands at 29 k-points) to 14 s (bands at 99 k-points) on 4 vCPUs, summing to 23 s.", "r²SCAN+SOC single point with band energies (10 atoms, 96 k-points, with a search for the band edges over many further k-points): 11 s on 16 vCPUs (AMD EPYC).", "Together these used 8.3 vCPU-minutes.", "Of these, the runs added for a study of the band edges with spin–orbit coupling (methods run: r²SCAN, r²SCAN+SOC) used 5.6 vCPU-minutes.", "A calculation may also rest on runs that weren't added for it."]}}